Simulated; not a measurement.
{"formula": "Li3Y2AlS6", "space_group": "C2/m", "property": "spin–orbit splittings at the band edges", "method": {"name": "r²SCAN with spin–orbit coupling", "program": "dft", "known_error": "In our tests on 11 semiconductors with no atom heavier than tellurium, r²SCAN's split-off energies were typically 5% under the measured ones (in Carrier and Wei, arXiv:cond-mat/0403409), while its gaps are usually too narrow, and its spin splittings have had only one test against measurement (Sakano et al., arXiv:1205.3005)."}, "notes": ["The bands, and so the gap, were made self-consistent with spin–orbit coupling, with no atom moved.", "The crystal has an inversion, which with time reversal keeps every level twofold, so no band's spins are split.", "Coordinates of k are in the reciprocal axes of the conventional cell.", "The remaining notes are on the crystal's structure and ground state.", "The gap in r²SCAN is typically 20 to 30% too narrow, by our tests."], "values": {"r²SCAN_gap_without_the_coupling_eV": 2.33, "r²SCAN_gap_with_the_coupling_eV": 2.32, "valence_top_at": "Γ", "conduction_bottom_at": "near k = (0.32, 1, −0.38)", "valence_spin_splitting_meV": 0, "valence_spin_splitting_coefficient_α_eV_Å": 0, "conduction_spin_splitting_meV": 0, "conduction_spin_splitting_coefficient_α_eV_Å": 0}, "structure": {"cell": {"a": 6.559, "b": 11.402, "c": 6.483, "beta": 109.15}, "sites": [["Li", "2a", 0, 0, 0], ["Li", "4g", 0, 0.3488, 0], ["Y", "4h", 0, 0.168, 0.5], ["Al", "2d", 0, 0.5, 0.5], ["S", "4i", 0.2706, 0, 0.7354], ["S", "8j", 0.2312, 0.3476, 0.7412]], "relaxed_in": "r²SCAN", "starting_structure": "a calculated one from the Alexandria database"}, "ground_state": {"method": "r²SCAN", "program": "dft", "energy_above_hull_meV_per_atom": 67, "magnetic_order": "none"}, "notes_on_the_results": {"notes": ["Without the coupling, neither edge is a threefold level that lies clear of the other bands, so no split-off energy is given."]}, "run_times": {"this_property": ["r²SCAN+SOC single point with band energies (12 atoms, 36 k-points, with a search for the band edges over many further k-points): 10 s on 16 vCPUs (Intel Xeon)."]}}